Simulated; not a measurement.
{"property": "capture of carriers at a defect's level", "host": "monoclinic HfO₂", "formula": "HfO2", "space_group": "P2_1/c", "defect": "W on a site of Hf next to a vacancy of O", "symbol": "W_Hf–v_O", "level": "(-2/-3)", "lies_on": "site 2 of O's 2 kinds (3 Hf at a mean 2.08 Å in the crystal)", "series": ["Capture at the levels of W_Hf–v_O in monoclinic HfO₂", "Capture at the (-2/-3) level of W_Hf in monoclinic HfO₂, alone and with a neighbouring defect", "Capture at the (-2/-3) level of v_O in monoclinic HfO₂, alone and with a neighbouring defect"], "method": "Every value is calculated by DFT, and not measured, in our plane-wave PAW DFT code. Each is under its method's name: the screened hybrid HSE06; DD-r²SCAN, which is r²SCAN with a share of 1/ε∞ = 0.22 of unscreened exact exchange; the middle-range hybrid HISS; or plain r²SCAN, whose gap is too narrow. The cell has 144 sites, on r²SCAN's lattice, with one mean-value k-point and smooth cutoffs centred on 510 eV (HSE06 and HISS) and 540 eV (DD-r²SCAN and r²SCAN). Each charge's start came from a search of many sites, shapes and spins in r²SCAN and HSE06, on an earlier build. HSE06 relaxed those starts. To find two states that a downhill path joins, one charge's structure is then given the other charge and relaxed. Each method relaxed both states at those spins, and followed each along the line through the minima, with closed shells kept unpolarised. Lower electronic states were searched for at both minima's structures, and not at the other points. The points take a looser SCF tolerance than the default, which moved a test's energy by under 0.2 meV. Where the carrier leaves its orbital on the defect, the difference of the two curves is extended as a straight line. Levels have Kumagai and Oba's correction (Phys. Rev. B 89, 195205), and count from that method's own band edges. The ions beyond the cell are added, as a second vibration that a point charge displaces, to the relaxation energies, Huang–Rhys factors, light, barriers and cross-sections. Cross-sections follow Alkauskas, Yan and Van de Walle (Phys. Rev. B 90, 075202), on each method's anharmonic curves. All take HSE06's electron–phonon coupling with the bands within 26 meV of the edge, uncorrected for the cell's charge, and a point charge's Sommerfeld factor at HSE06's harmonic mean mass. That analysis is by our own code. There is no spin–orbit coupling, dispersion term, vibrational entropy or narrowing of the gap by vibrations.", "lab_check": {"result": "This kind missed most of the marks that were set before it was compared with measurements. Only its levels passed. The figures are HSE06's, mostly for Si, Ge and GaN, and no gate oxide or silicon nitride was checked.", "levels": "Passed in HSE06 and DD-r²SCAN, and missed in the other two. 55 of 57 were found, and missed by 0.13 eV on average (10% of the gap), and by up to 0.67. DD-r²SCAN's missed by 0.13, HISS's by 0.18 and r²SCAN's by 0.28. Differences within a host missed by 0.14 eV, which is 90% of their mean size, though those over 0.2 eV had the right sign in 93% of pairs. The only three in oxides (Ga₂O₃ and ZnO) were all about 0.4 eV too shallow (34 to 71% of their depth). HSE06's gaps of GaN and AlN are 8% too narrow, and the other hybrids' 5 to 16% too wide. Oxides' gaps may be further off.", "relaxation_energies": "Missed. 20 were too large by 0.17 eV on average (53% of the measured mean), as an offset and not a factor, and the other hybrids' were larger still. In GaN about 0.07 eV of that comes from how the measured ones are defined. Changes within a host were good to 28%, and those over 0.1 eV had the right sign in 96% of pairs. Ten phonon energies were 37% too low, largely as they leave out the ions beyond the cell.", "light": "Missed. All 16 energies were too low, by 0.45 eV on average (17%; DD-r²SCAN's missed by 12% and HISS's by 11%) and by up to 1.3 in ZnO, though changes over 0.2 eV within a host all had the right sign. Ten widths in GaN were within 11% on average, but their order was unreliable.", "cross_sections": "Missed badly. 30 of 44 got a value. The 16 that release under three times their relaxation energy were off by a median factor of 10, and by up to 10⁵. The other 14 were off by a median factor of about 6,000, and by up to 10¹⁰ or more, nearly all too low, as were all 7 at attractive centres.", "barriers": "Missed. The cross-sections' own had a value for only 11, which missed by 0.02 eV on average, or as much as their size. Of the 16 classical barriers on the curves, 8 were under 0.1 eV, and the rest were 0.12 to 2.3 eV. So a high barrier or a small cross-section here doesn't show that the real capture is slow."}, "known_error": "A random sample, of 69 levels of 25 defects, was repeated in HSE06 in a cell about twice as large, at one k-point. In gaps over 2 eV the levels moved by 0.3% of the gap on average, the relaxation energies by 1.5% of their mean and the barriers by 5% of theirs. In narrower gaps those were 1.3%, 7% and 27%, the last mostly in a few cases. Cross-sections typically moved under twofold, but at worst by over 10⁵ (in Ge). By the later, fuller set of those repeats, about one in nine distances between the minima, and one in seven Huang–Rhys factors, moved by 10% or more. Searching 26 crossings in all coordinates changed their barriers by about 20% of their mean, and lowered 5 by over 0.1 eV. In a small cell, VASP's HSE06 repeated 172 sums of the two relaxation energies to 0.3% of their mean in the wider gaps, and to 0.5% in the narrower. In one more it ended in another electronic state, and was 55% higher. A barrier that rests on an extended curve is rough. Searching 61 defects again, with three times the random moves, found a lower state at 7 of their 183 stable charges (4%).", "definitions": "Q is the mass-weighted distance along the straight line from the higher charge's minimum (x = 0) to the lower's (x = 1). A charge's relaxation energy is its energy at the other's structure above its own minimum. Its phonon energy is from the cell's curvature along Q about that minimum, and its Huang–Rhys factor counts the phonons in its relaxation. A barrier on the curves is the least classical energy at which the two states meet, with the carrier at its band's edge. Tunnelling or a crossing off the line can make a real activation energy far lower, and a repulsive centre's field adds to it. Marcus's is (released − λ)²/4λ, for the mean relaxation energy λ, where the two are within twofold. A capture is inverted if it releases more than the final charge's relaxation energy. Light's energies are vertical ones, between the level and that band's edge. They're given where they lie in the gap and both charges keep the carrier on the defect, and don't show that it glows. A width is at half height, for a Gaussian. It takes one vibration along the line for all those in the cell, and so is narrower than they would give wherever soft and stiff ones both take part. A cross-section is for direct capture by many phonons alone, into one final structure, and is the coefficient over √(3kT/m), with the density-of-states mass. It leaves out capture through excited or hydrogen-like states, other vibrations, Auger capture and light, so a real one can be far larger. The carrier is taken to be in its band, though many oxides trap holes by themselves. A host's atom between the sites, with an empty site beside it, has sometimes just swung aside by about 1 Å, with its bonds whole. A small v is a vacancy.", "notes_with_values_in_HSE06_unless_they_name_another_method": ["In this host HSE06 traps a hole with no defect, about 0.11 eV from its band's edge. So a defect binds one only by as much as its level is deeper than that.", "Some of these results are doubtful; see the notes after them."], "band_gap_eV": {"HSE06": 5.72, "DD-r²SCAN": 6.58, "HISS": 6.58, "r²SCAN": 4.59}, "level_above_valence_band_eV": {"HSE06": 5.01, "DD-r²SCAN": 5.57, "HISS": 5.83, "r²SCAN": 4.16}, "distance_between_the_minima_u½Å": {"HSE06": 2.37, "DD-r²SCAN": 2.4, "HISS": 2.43, "r²SCAN": 2.25}, "longest_move_of_an_atom_Å": {"HSE06": 0.09, "DD-r²SCAN": 0.09, "HISS": 0.09, "r²SCAN": 0.08}, "part_of_each_relaxation_energy_from_ions_beyond_the_cell_eV": 0.28, "states": [{"charge": -2, "net_spin_μB": 2, "structure_in_HSE06": "One W lies 0.67 Å from a 7-fold site of Hf, with 4 O at 2.06 to 2.18 Å and 2 Hf at 2.75 to 2.77 Å. A 3-fold site of O is empty, 1.47 Å from the W.", "relaxation_energy_eV": {"HSE06": 0.78, "DD-r²SCAN": 0.81, "HISS": 0.85, "r²SCAN": 0.72}, "phonon_energy_meV": {"HSE06": 27, "DD-r²SCAN": 28, "HISS": 28, "r²SCAN": 26}, "Huang_Rhys_factor": {"HSE06": 22.0, "DD-r²SCAN": 23.0, "HISS": 24.0, "r²SCAN": 20.0}}, {"charge": -3, "net_spin_μB": 1, "structure_in_HSE06": "One W lies 0.69 Å from a 7-fold site of Hf, with 4 O at 2.07 to 2.19 Å and 2 Hf at 2.65 to 2.70 Å. A 3-fold site of O is empty, 1.45 Å from the W.", "relaxation_energy_eV": {"HSE06": 0.77, "DD-r²SCAN": 0.81, "HISS": 0.83, "r²SCAN": 0.69}, "phonon_energy_meV": {"HSE06": 28, "DD-r²SCAN": 28, "HISS": 29, "r²SCAN": 27}, "Huang_Rhys_factor": {"HSE06": 21.0, "DD-r²SCAN": 22.0, "HISS": 23.0, "r²SCAN": 19.0}}], "electron_capture": {"reaction": "W_Hf–v_O(-2) + e⁻ → W_Hf–v_O(-3)", "centre": "repulsive", "energy_released_eV": {"HSE06": 0.71, "DD-r²SCAN": 1.01, "HISS": 0.75, "r²SCAN": 0.42}, "barrier_on_the_curves_eV": {"HSE06": 0.0, "DD-r²SCAN": 0.01, "HISS": 0.0, "r²SCAN": 0.03}, "Marcus's_barrier_eV": {"HSE06": 0.0, "DD-r²SCAN": 0.01, "HISS": 0.0, "r²SCAN": 0.03}, "emitted_light_eV": {"DD-r²SCAN": 0.2}, "absorbed_light_that_frees_the_carrier_eV": {"HSE06": 1.49, "DD-r²SCAN": 1.82, "HISS": 1.59, "r²SCAN": 1.14}, "doubts_on_the_cross_section": "The coupling along the line is very weak, as it is where symmetry forbids it, so other vibrations, or a band just past the edge, may carry the capture.", "direct_multiphonon_cross_section_at_300_K_cm²": {"HSE06": 1.3e-20, "DD-r²SCAN": 1e-20, "HISS": 1.2e-20, "r²SCAN": 4.3e-21}, "its_range_among_the_hybrids_in_decades": 0.1, "in_HSE06": {"coupling_eV_per_u½Å": 0.0022, "coupling_taken_at": "W_Hf–v_O(-3)", "Sommerfeld_factor_at_300_K": 0.00016, "coefficient_at_300_K_cm³_per_s": 1.2e-13, "cross_section_cm²": {"150 K": 1e-21, "450 K": 3.7e-20}, "its_activation_energy_near_300_K_eV": 0.08}}, "hole_capture": {"reaction": "W_Hf–v_O(-3) + h⁺ → W_Hf–v_O(-2)", "centre": "attractive", "energy_released_eV": {"HSE06": 5.01, "DD-r²SCAN": 5.57, "HISS": 5.83, "r²SCAN": 4.16}, "barrier_rests_on_an_extended_curve_in": "HSE06, DD-r²SCAN, HISS and r²SCAN", "barrier_on_the_curves_eV": {"HSE06": "over 2.5", "DD-r²SCAN": "over 2.5", "HISS": "over 2.5", "r²SCAN": "over 2.5"}, "Marcus's_barrier_eV": {"HSE06": "over 2.5", "DD-r²SCAN": "over 2.5", "HISS": "over 2.5", "r²SCAN": "over 2.5"}, "emitted_light_eV": {"HSE06": 4.23, "DD-r²SCAN": 4.76, "HISS": 4.98, "r²SCAN": 3.44}, "its_width_at_0_K_eV": {"HSE06": 0.45, "DD-r²SCAN": 0.46, "HISS": 0.47, "r²SCAN": 0.44}, "absorbed_light_that_frees_the_carrier_eV": {"DD-r²SCAN": 6.38}, "doubts_on_the_cross_section": "In HSE06 the capture releases over three times its relaxation energy, where one vibration gives far too little, and other routes usually take over. The coupling along the line is very weak, as it is where symmetry forbids it, so other vibrations, or a band just past the edge, may carry the capture. An attractive centre often captures much faster through its hydrogen-like states.", "direct_multiphonon_cross_section_at_300_K_cm²": {"HSE06": "under 1e-24", "DD-r²SCAN": "under 1e-24", "HISS": "under 1e-24", "r²SCAN": "under 1e-24"}, "in_HSE06": {"coupling_eV_per_u½Å": 0.0031, "coupling_taken_at": "W_Hf–v_O(-2)", "Sommerfeld_factor_at_300_K": 45.0}}, "agreement_between_methods": {"the_level_lies": {"in the gap's upper half": "HSE06, DD-r²SCAN, HISS and r²SCAN"}, "the_lower_barrier_on_the_curves_is": {"the electron's": "HSE06, DD-r²SCAN, HISS and r²SCAN"}, "the_electron's_capture_is": {"not inverted": "HSE06, HISS and r²SCAN", "inverted": "DD-r²SCAN"}, "the_hole's_capture_is": {"inverted": "HSE06, DD-r²SCAN, HISS and r²SCAN"}, "range_of_λ_among_the_hybrids_as_percent_of_its_mean": 8}, "atoms_in_HSE06": {"orbital_that_takes_the_carrier": "By Löwdin's projections at x = 0.5 and one k-point, which can make like atoms differ, it has 43% on W1 (mostly d), 22% on Hf1 (mostly d) and 8% on Hf3 (mostly d), and 2% on the half of the atoms that is furthest from the defect.", "bonds_and_near_distances_that_change_most_Å_from_-2_to_-3": ["Hf2–Hf1 3.801 → 3.652", "Hf1–W1 2.770 → 2.653", "O8–Hf1 2.402 → 2.516", "Hf2–O7 2.381 → 2.450", "Hf2–O6 2.200 → 2.254", "O3–Hf4 2.277 → 2.223", "Hf3–O9 2.078 → 2.131"], "shortest_distances_between_a_vacancy's_neighbours_Å": ["Hf–W 2.77 → 2.65 (3.41 in the perfect crystal)", "Hf–W 2.75 → 2.70 (3.31 in the perfect crystal)", "Hf–Hf 3.80 → 3.65 (3.91 in the perfect crystal)"], "columns": "atom | place at x = 0, in Å from the defect's middle | move to x = 1, in Å | moments at x = 0 and 1, in μB | Bader charges likewise", "nearest_atoms": ["W1 | -0.27 -0.23 -0.64 | -0.04 0.01 0.03 | 1.29 0.74 | 0.88 0.63", "Hf1 | -0.87 1.67 1.28 | 0.03 -0.07 -0.04 | 0.14 -0.03 | 2.39 2.21", "Hf2 | 1.96 -0.83 0.85 | -0.07 0.04 0.00 | 0.05 0.07 | 2.43 2.37", "O1 | 0.67 1.08 -1.92 | -0.01 -0.01 -0.05 | 0.08 0.03 | -1.35 -1.35", "O2 | 1.33 -1.47 -1.02 | -0.02 0.02 0.01 | 0.03 0.03 | -1.32 -1.32", "O3 | -1.48 -1.92 -0.04 | -0.01 -0.05 -0.04 | 0.05 0.02 | -1.40 -1.40", "O4 | -2.18 0.74 -0.25 | -0.06 0.02 -0.03 | 0.05 0.02 | -1.40 -1.39", "O5 | -0.11 1.02 3.16 | 0.01 0.00 0.02 | 0.01 0.00 | -1.38 -1.38", "Hf3 | -3.08 -0.82 0.92 | 0.08 0.02 -0.01 | 0.06 0.00 | 2.74 2.67", "Hf4 | -2.64 -2.94 -1.72 | 0.00 -0.01 0.00 | 0.01 0.00 | 2.76 2.76", "O6 | 3.61 -1.97 -0.06 | -0.01 0.01 0.00 | 0.00 0.00 | -1.41 -1.42", "O7 | 3.16 -1.92 2.59 | 0.01 -0.01 0.02 | 0.00 0.00 | -1.41 -1.41", "O8 | -2.03 3.34 2.57 | -0.02 0.02 0.01 | 0.00 0.00 | -1.41 -1.40", "O9 | -4.85 0.22 0.66 | 0.01 0.00 0.00 | 0.00 0.00 | -1.36 -1.36"]}, "curves_in_HSE06": {"columns": "x | Q in u½Å | the cell's energy in eV above its own minimum, of W_Hf–v_O(-2) | of W_Hf–v_O(-3). Brackets mark a point that the curve leaves out, as one charge's electrons are changing their state there or before it, and a dash one that wasn't obtained.", "points": ["-2.42 | -5.73 | 2.573 | –", "-1.74 | -4.13 | 1.387 | –", "-1.12 | -2.66 | 0.591 | (1.730)", "-0.53 | -1.26 | 0.136 | 1.089", "0.00 | 0.00 | 0.000 | 0.482", "0.25 | 0.59 | 0.031 | 0.276", "0.50 | 1.19 | 0.124 | 0.124", "0.75 | 1.78 | 0.280 | 0.031", "1.00 | 2.37 | 0.498 | 0.000", "1.53 | 3.62 | 1.149 | 0.147", "2.06 | 4.89 | (2.077) | 0.610", "2.59 | 6.15 | – | 1.409", "3.14 | 7.45 | – | 2.610"]}, "host_crystal": {"primitive_cell_Å": ["5.1136 0.0000 -0.0068", "0.0000 5.1816 0.0000", "-0.8647 0.0000 5.2237"], "supercell_matrix": [[-1, 2, -1], [1, 2, 1], [2, -1, -1]], "nearest_image_Å": 12.4, "means_over_directions_in_r²SCAN": {"optical_permittivity": 4.55, "static_permittivity": 17.6, "mean_longitudinal_optical_phonon_meV": 83}, "masses_of_one_band_and_valley_in_HSE06": {"electron": {"density_of_states": 1.6, "harmonic_mean": 1.3}, "hole": {"density_of_states": 3.1, "harmonic_mean": 2.7}}}, "notes_on_the_results": {"notes_with_values_in_HSE06_unless_they_name_another_method": ["In the search for starts W_Hf–v_O(-2) had another spin within 0.1 eV, so its spin is undecided."]}, "run_times": ["HSE06 relaxation and search for lower electronic states in our DFT code, 3 runs (143 atoms): 43 to 58 s each on one H100.", "HSE06 in our DFT code: both charges' relaxations, the points of both curves, and the searches for lower electronic states (143 atoms): 343 s on one H100.", "HSE06 relaxation of the perfect supercell, and band edges in the primitive cell, in our DFT code (144 atoms): 19 s on one H200.", "HSE06 electron–phonon couplings with the band edges in our DFT code (143 atoms): 239 s on one H100.", "DD-r²SCAN in our DFT code: both charges' relaxations, the points of both curves, and the searches for lower electronic states (143 atoms): 453 s on one H100.", "DD-r²SCAN relaxation of the perfect supercell, and band edges in the primitive cell, in our DFT code (144 atoms): 17 s on one H200.", "HISS in our DFT code: both charges' relaxations, the points of both curves, and the searches for lower electronic states (143 atoms): 403 s on one H100.", "HISS relaxation of the perfect supercell, and band edges in the primitive cell, in our DFT code (144 atoms): 49 s on one H200.", "r²SCAN in our DFT code: both charges' relaxations, the points of both curves, and the searches for lower electronic states (143 atoms): 1,599 s on 32 vCPUs (Intel Xeon 6975P-C).", "r²SCAN relaxation of the perfect supercell, and band edges in the primitive cell, in our DFT code (144 atoms): 20 s on 32 vCPUs (AMD EPYC)."]}